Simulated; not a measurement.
{"formula": "LaInO3", "space_group": "Pnma", "property": "the gap and the moments in a hybrid functional", "method": {"name": "a hybrid functional, starting from the crystal as relaxed in r²SCAN", "program": "dft", "settings": {"hybrid": "PBE0"}, "run_in": "PBE0", "as_run": ["The DFT code calculated the crystal as relaxed in r²SCAN, with no atom moved, in PBE0, which has 25% exact exchange at every range, with the rest of exchange and correlation from PBE."], "in_general": "Bands and any moments are made self-consistent in the hybrid from the ground state's magnetic order, with atoms held and without spin–orbit coupling. The less a crystal screens, the more exact exchange it needs. In our tests against 125 nonmagnetic solids' measured gaps, HSE06 was mostly nearer where PBE0 gave under 5 eV, which averaged 0.5 too wide. PBE0 was nearer above. Beyond 6.5 eV both fell short. The DFT code gives the levels and the moments, and our own scripts find the band edges among them."}, "notes": ["The DFT code calculated the crystal as relaxed in r²SCAN, with no atom moved, in PBE0, which has 25% exact exchange at every range, with the rest of exchange and correlation from PBE."], "structure": {"cell": {"a": 5.95, "b": 8.251, "c": 5.735}, "sites": [["La", "4c", 0.0533, 0.25, 0.4845], ["In", "4a", 0, 0, 0], ["O", "4c", 0.4552, 0.25, 0.6129], ["O", "8d", 0.1983, 0.5597, 0.696]], "relaxed_in": "r²SCAN", "starting_structure": "a measured one from the Crystallography Open Database"}, "values": {"band_gap_by_PBE0_in_eV": 5.03}, "notes_on_the_results": {"notes": ["Band gap (PBE0): 5.03 eV, direct, at Γ. r²SCAN's own gap is 3.50 eV, and direct."]}, "run_times": {"this_calculation": ["PBE0 single point with band energies (20 atoms, 24 k-points, bands at 5 k-points): 22 s on 16 vCPUs (AMD EPYC)."]}}